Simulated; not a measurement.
{"formula": "Hf5Ru6Zn", "space_group": "Immm", "property": "orbital make-up of the electronic states", "method": {"name": "r²SCAN, with Löwdin's projections of the states", "program": "our DFT code", "known_error": "In our tests on 61 crystals, our DFT code and VASP agreed within 0.05 eV on a centre and 1 point on a share nine times in ten, but another choice of orbitals often changes a share by 10 to 60% of itself, and typically moves a centre by 0.1 eV, or by 0.3 for an early metal's d and 0.7 for a metal's p."}, "notes": ["Our DFT code projects the states on free atoms' orbitals, made orthogonal by Löwdin's method, and our own script averages over energy, so counts and shares are approximate.", "A shell's centre is the mean energy of the middle 80% of its filled states, over all its element's atoms, and its marks are the means around their 10% and 90% points. Its count includes its share of the bonds, so a formally empty shell has one too.", "In our tests against measurement (in arXiv:1505.05245 and arXiv:2007.11150), r²SCAN put the d states of Zn and Cd 1.6 to 3.2 eV too high.", "Energies are from the Fermi level, and states are counted down to −12 eV, or −17 for Hf 5d and Zn 3d. A shell may have gaps between its marks, so its centre is a mean and needn't be a level. Weight in a distant band can pull a mark far out, and the centre too.", "Densities of states are of both spins, and are converged to about 5%, except beside narrow peaks and in dips. Those at the Fermi level are averaged over about 0.1 eV, so beside a steep edge they take in its tail.", "The rest of the states lies in shells that aren't named, such as most elements' outer s, or in no orbital, as between the atoms. Most metals' empty p shells aren't projected on, so their neighbours' counts and shares take in part of that weight.", "These states are calculated without spin–orbit coupling, which would split Hf 5d."], "structure": {"cell": {"a": 4.509, "b": 6.415, "c": 13.486}, "sites": [["Hf", "2a", 0, 0, 0], ["Hf", "4i", 0, 0, 0.343], ["Hf", "4j", 0.5, 0, 0.1691], ["Ru", "4h", 0, 0.2562, 0.5], ["Ru", "8l", 0, 0.2486, 0.1674], ["Zn", "2d", 0.5, 0, 0.5]], "relaxed_in": "r²SCAN", "starting_structure": "a guess, made by putting other elements into another crystal's structure, and relaxing or resizing it with learned potentials"}, "values": {"filled_shells": {"Hf 5d": {"electrons_per_atom": 2.9, "centre_eV": -2.64, "lower_mark_eV": -4.4, "upper_mark_eV": -0.8}, "Ru 4d": {"electrons_per_atom": 7.5, "centre_eV": -2.25, "lower_mark_eV": -4.0, "upper_mark_eV": -0.8}, "Zn 3d": {"electrons_per_atom": 10.0, "centre_eV": -6.68, "lower_mark_eV": -6.7, "upper_mark_eV": -6.3}}, "states_at_the_fermi_level_per_eV_per_atom": 0.39, "mean_states_per_eV_per_atom_in_ranges_from_the_fermi_level": {"−1.5 to 0 eV": 1.0, "−0.3 to 0 eV": 0.51, "0 to 0.3 eV": 0.3, "0 to 1.5 eV": 0.26}, "shares_at_the_fermi_level_percent": {"Ru 4d": 42, "Hf 5d": 31, "the rest": 26}, "states_at_the_fermi_level_per_eV_per_atom_of_its_element": {"Hf 5d": 0.3, "Ru 4d": 0.33, "Zn 3d": 0.024}}, "ground_state": {"method": "r²SCAN", "program": "our DFT code", "energy_above_hull_meV_per_atom": 5, "magnetic_order": "none"}, "notes_on_the_results": {"notes": ["Within 1.5 eV of the Fermi level the density of states, per eV and atom and averaged over about 0.1 eV, is highest (1.74) at the lower end of that range. Within 1.5 eV of the Fermi level it is lowest (0.099) at +0.85 eV."]}, "run_times": {"this_property": ["Our DFT code, r²SCAN single point with density of states (12 atoms, 8×8×8 k-mesh, 15×15×15 k-mesh for the density of states): 63 s on 16 vCPUs (AMD EPYC)."]}}